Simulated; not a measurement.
{"formula": "Rb8I3Br4", "space_group": "C2/m", "property": "relaxed structure and formation energy", "method": {"name": "r²SCAN+rVV10", "program": "dft"}, "notes": ["The values with spin–orbit coupling rest on a further run, with no atom moved and the spins started along c. All the others leave it out.", "A label such as Rb1 counts that element's sites, in the structure's order.", "The formation energy is relative to bcc Rb, solid I₂ and solid Br₂.", "Our list of phases has no other structure of this formula, so none was compared.", "Its gap is called direct or indirect in the zone of the magnetic cell, which is twice as large as the crystal's primitive cell and folds its bands.", "r²SCAN+rVV10 can choose the wrong magnetic order, or give one to a crystal that really has none."], "structure": {"cell": {"a": 14.146, "b": 14.156, "c": 10.006, "beta": 134.94}, "sites": [["Rb", "4g", 0, 0.2561, 0], ["Rb", "4h", 0, 0.2528, 0.5], ["Rb", "4i", 0.2579, 0, 0.5115], ["Rb", "4i", 0.2601, 0, 0.0075], ["I", "2a", 0, 0, 0], ["I", "4e", 0.25, 0.25, 0], ["Br", "2b", 0, 0.5, 0], ["Br", "2d", 0, 0.5, 0.5], ["Br", "4f", 0.25, 0.25, 0.5]], "relaxed_in": "r²SCAN+rVV10", "before_relaxation": {"source": "a calculated one from the Alexandria database", "space_group": "C2/m", "cell": {"a": 14.478, "b": 14.493, "c": 10.221, "beta": 134.82}, "sites": [["Rb", "4g", 0, 0.2556, 0], ["Rb", "4h", 0, 0.2554, 0.5], ["Rb", "4i", 0.2585, 0, 0.5104], ["Rb", "4i", 0.2617, 0, 0.0117], ["I", "2a", 0, 0, 0], ["I", "4e", 0.25, 0.25, 0], ["Br", "2b", 0, 0.5, 0], ["Br", "2d", 0, 0.5, 0.5], ["Br", "4f", 0.25, 0.25, 0.5]]}}, "values": {"formation_energy_eV_per_atom": -1.707, "energy_above_hull_meV_per_atom": 36, "cohesive_energy_eV_per_atom": 2.84, "band_gap_eV": 0.41, "gap_is_direct": false, "least_direct_gap_eV": 0.66, "density_g_per_cm3": 3.24, "volume_Å3_per_atom": 47.28, "magnetic_order": "antiferromagnetic", "kind_of_order_is_decided_in_this_method": true, "net_moment_μB_per_formula_unit": 0.0, "formation_energy_with_spin_orbit_eV_per_atom": -1.7, "band_gap_with_spin_orbit_eV": 0.41, "dimensions_of_bonding": 3, "is_polar": false, "nearest_neighbours_Å": {"Rb–Br": 3.45, "Rb–I": 3.54}, "neighbours": {"Rb1": "3 Br (1 at 3.45 and 2 at 3.54 Å) and 3 I (2 at 3.54 and 1 at 3.63 Å) [RbBr₃I₃ octahedron]", "Rb2": "3 Br (1 at 3.50 and 2 at 3.54 Å) and 2 I at 3.54 Å [RbBr₃I₂ square pyramid]", "Rb3": "4 Br (1 at 3.46, 1 at 3.51 and 2 at 3.54 Å) and 1 I at 3.62 Å [RbBr₄I square pyramid]", "Rb4": "2 Br at 3.45 and 3.49 Å and 3 I (2 at 3.54 and 1 at 3.63 Å) [RbBr₂I₃ square pyramid]", "I1": "6 Rb (2 at 3.62 and 4 at 3.63 Å)", "I2": "6 Rb at 3.54 Å", "Br1": "6 Rb (4 at 3.45 and 2 at 3.46 Å)", "Br2": "6 Rb (2 at 3.49, 2 at 3.50 and 2 at 3.51 Å)", "Br3": "6 Rb at 3.54 Å"}, "lowest_mixture_of_other_formulas": [{"formula": "RbBr", "space_group": "Pm-3m", "share_of_atoms": 0.533, "formation_energy_eV_per_atom": -1.985, "structure_is_from": "the Materials Project"}, {"formula": "RbI", "space_group": "Fm-3m", "share_of_atoms": 0.4, "formation_energy_eV_per_atom": -1.71, "structure_is_from": "the Materials Project"}, {"formula": "Rb", "share_of_atoms": 0.067}], "energy_above_that_mixture_meV_per_atom": 36}, "notes_on_the_results": {"notes": ["DFT reaches this structure both by itself and after a learned potential has taken the relaxation's first steps. No distortion of lower symmetry was looked for, except any that an order of spins or orbitals brings, so the crystal may be unstable against one.", "The hull is built from a list of measured and predicted phases of these elements, in the same method. Most of those were relaxed by a learned potential and then loosely by DFT, which in a few left the potential's cell as it was. Unlike the crystal, the competing phases and elements weren't searched for opposed orders of spins that no one atom holds, which could lower some of them.", "The RbBr in the mixture lies 3 meV per atom below its usual form, which is in space group Fm-3m (COD 9009737).", "Each spin is spread over several atoms or lies between them. The spin density's absolute value adds up to 0.92 μB per formula unit, and the moments within atomic spheres, without their signs, to 0.09. The state that counts as parallel spins has a net moment of 0.99 μB per formula unit."], "on_the_method": {"known_error": "On compounds with a large volume per atom in our tests, it missed measured formation enthalpies by 0.06 eV per atom and volumes by 1.7% on average. Its competing phases and elements may have used any of our builds. Put on one zero, their energies agreed within 0.13 meV per atom in nine of ten, but about one magnetic run in fifty ended in another state."}}, "run_times": {"relaxation_and_ground_state": ["The learned potential PET-MAD, first guess at the structure, which DFT may not use (15 atoms): 16 s on 4 vCPUs (Intel Xeon).", "r²SCAN+rVV10 single point, 11 runs: from 10 s (15 atoms, 48 k-points, light settings) to 48 s (30 atoms, 24 k-points, spin-polarised, light settings) on 16 vCPUs (Intel Xeon), summing to 4.3 min.", "r²SCAN+rVV10 relaxation, 6 runs (15 atoms): from 22 s (5×5×5 k-mesh, 2 steps) to 60 s (60 k-points, spin-polarised, 5 steps) on 16 vCPUs (Intel Xeon), summing to 3.5 min.", "r²SCAN+rVV10 single point, 17 runs (spin-polarised, light settings): from 20 s (15 atoms, 24 k-points) to 4.1 min (30 atoms, 16 k-points) on 4 vCPUs (Intel Xeon), summing to 29 min.", "r²SCAN+rVV10 single point, 6 runs (30 atoms, 64 k-points, spin-polarised): 44 s to 3.6 min each on 16 vCPUs (Intel Xeon), summing to 11 min.", "r²SCAN+rVV10 relaxation (30 atoms, 64 k-points, spin-polarised, 2 steps): 4.2 min on 16 vCPUs (Intel Xeon).", "r²SCAN+rVV10 single point with band energies, 3 runs (30 atoms, spin-polarised): from 57 s (8 k-points, bands at 9 k-points) to 4.6 min (64 k-points, bands at 44 k-points) on 16 vCPUs (Intel Xeon), summing to 9.2 min.", "r²SCAN+rVV10+SOC single point with band energies (30 atoms, 8 k-points, bands at 9 k-points): 21 min on 16 vCPUs (Intel Xeon).", "Together these used 16 vCPU-hours."]}}